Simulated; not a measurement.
{"film": "organosilicate glass (SiCOH) with CH₂ as a quarter of its bridges", "guest": "Co", "method": "Plane-wave PAW DFT in our DFT code, at Γ, in fixed periodic cells with one added atom of the guest. Many starts were proposed by a learned potential, and r²SCAN found every structure here, with a cutoff of 330 eV, coarse grids and a held total spin. Energies are single points at those structures, with a free spin and the program's search for lower electronic states, in r²SCAN, r²SCAN+rVV10 and PBEsol at 570 eV, and in HSE06 and DD-PBE0 at 510 eV. (The cutoffs are smooth, and the program's warnings quote their upper ends, 10% higher.) Another method may prefer another site, spin or path than r²SCAN's. DD-PBE0 is PBE0 with 1/ε∞ of exact exchange, here 0.44. A full shell with a wide gap was tested for a magnetic state only in r²SCAN. There is no spin–orbit coupling, and no thermal or zero-point term. A cell's highest filled and lowest empty Kohn–Sham levels are given where they lie at the guest, shifted for its images, which can put them outside the gap.", "cells": "The film is modelled by 5 periodic cells, with no surface, which were chosen from 12 for a low energy and a wide gap. Each was built from chosen groups, with no dangling bond, by Wooten, Winer and Weaire's bond switching on our own rough springs, at a chosen 1.75 g/cm³, so its chemistry is assumed, and a deposited film has more defects. The learned potential PET-MAD-S 1.6 then relaxed each, with or without a brief anneal, and kept whichever of 50 or more local disturbances lowered it, and r²SCAN+rVV10 relaxed it to zero stress. This record uses 3 of them.", "check_against_measurements": "We found no measured energy of solution or charge level to check these against. Ten ions' bonds in silica, two silicate glasses and As₂Se₃ were a mean of 3.7% from those in X-ray absorption, and mostly too long, which missed our mark of 3%. The measured ions have compensating charges nearby, which these lack, and six are in a glass of another composition.", "known_errors": "Cells scatter by a median 0.14 eV, and in 10 trials another seed's first search moved the stablest energy by a mean of 0.15 eV (each about 6% of a typical one), and at worst by 0.65 eV. In cells four times as large, 9 energies at charge +1 moved by a mean of 0.02 eV (about 1%), 16 at +2 by 0.10 eV (2%), and 10 at higher charges by 0.25 eV (5%), and at worst by 0.53 eV. About a tenth of charged sites have a potential that is centred away from the guest, and can be further off. VASP's r²SCAN, at the same structures, differed from 21 energies of solution by a mean of 0.04 eV (1.5%). A search twice as hard found a site over 0.1 eV lower for 16 of 81 charges, and ended that much higher for 3. Real films have rarer and deeper sites, and other defects, than a few small cells do, and their density may differ.", "film_alone": {"atoms_in_a_cell": {"Si": 32, "C": 16, "O": 48, "H": 32}, "density_g_per_cm3": 1.85, "r²SCAN_permittivity_at_Γ_as_a_median_of_three_cells": {"static": 3.51, "optical": 2.25}, "gap_at_Γ_eV": {"r²SCAN": 5.6, "r²SCAN+rVV10": 5.43, "PBEsol": 5.04, "HSE06": 6.34, "DD-PBE0": 8.67}}, "definitions": "An energy of solution is that of moving one atom from its own crystal (ferromagnetic hcp Co, relaxed in each semilocal method on a dense mesh), or from the vacuum, to the lowest site found in a cell. Any electrons go to or from the middle of that method's gap. A real contact sets another Fermi level, and each eV higher adds the charge × 1 eV, so a negative energy needn't mean that the metal dissolves. A charge is the whole cell's, and needn't be the guest's oxidation state. Its images are corrected by Kumagai and Oba's scheme. Charges from −1 to +3 were tried. A learned potential relaxed over 100 starts in a cell, in its voids and its bonds, and at each charge r²SCAN relaxed the lowest few and some others. The guest replaces no atom, so a slow reaction with the film could end lower. A charge has values only if r²SCAN leaves no loose electron, hole or spin in the film in at least half of the cells, though the film's own bonds may take up or give a pair of electrons. A level under 0 or over the gap lies in a band. Two of the film's atoms count as bonded up to 0.33 Å over their covalent radii's sum, unless both are Si, Ge, B or P and they share two or more N, O or C neighbours. A bond is listed as broken or made only if their distance also changes by over 0.5 Å, and a metal's contacts with metals, Si or Ge aren't listed.", "stablest_charge_at_mid-gap": {"r²SCAN": "+1", "r²SCAN+rVV10": "+1", "PBEsol": "+1", "HSE06": "+1", "DD-PBE0": "+1"}, "its_mean_energy_of_solution_eV": {"from_its_crystal": {"r²SCAN": 3.0, "r²SCAN+rVV10": 2.91, "PBEsol": 3.92}, "from_the_free_atom": {"r²SCAN": -1.63, "r²SCAN+rVV10": -1.98, "PBEsol": -1.9, "HSE06": -1.24, "DD-PBE0": -1.1}}, "references'_moments_μB": {"the_free_atom": 3.0, "an_atom_of_its_crystal": {"r²SCAN": 1.8, "r²SCAN+rVV10": 1.7, "PBEsol": 1.6}}, "mean_charge_levels_over_the_valence_edge_eV": {"r²SCAN": {"+2/+1": 0.7, "+1/0": 2.86, "0/−1": 3.92}, "r²SCAN+rVV10": {"+2/+1": 0.71, "+1/0": 2.85, "0/−1": 3.93}, "PBEsol": {"+2/+1": 0.44, "+1/0": 2.67, "0/−1": 3.57}, "HSE06": {"+2/+1": 1.52, "+1/0": 3.46, "0/−1": 4.65}, "DD-PBE0": {"+2/+1": 3.23, "+1/0": 4.67, "0/−1": 6.43}}, "methods_agree_on": {"the_stablest_charge": true, "the_sign_from_its_crystal": true, "the_sign_from_the_free_atom": true}, "by_charge": {"−1": {"mean_from_its_crystal_eV": {"r²SCAN": 4.18, "r²SCAN+rVV10": 4.26, "PBEsol": 5.13}, "mean_from_the_free_atom_eV": {"r²SCAN": -0.44, "r²SCAN+rVV10": -0.63, "PBEsol": -0.69, "HSE06": 0.53, "DD-PBE0": 1.32}, "r²SCAN_lowest_sites": {"cell 1": {"from_its_crystal_eV": 4.18, "charge_correction_in_that_eV": 0.45, "film's_bonds_changed": {"broken": {"C–H": 1}}, "neighbours_Å": "H 1.57, C 1.98", "guest's_Bader_charge_e": 0.37, "cell's_moment_μB": 2.0, "guest's_Hirshfeld_moment_μB": 1.99, "highest_filled_level": {"over_the_film's_valence_edge_eV": 4.29, "share_on_the_guest": 0.89}, "atoms_within_3.6_Å_of_the_guest_xyz": "H -1.43 -0.62 0.22; C 1.71 1.01 0.11; H 2.23 0.36 0.84; Si 1.12 2.47 1.01; H 0.04 -2.51 -1.47; H 1.11 -0.73 2.65; H -2.40 -0.89 -1.87; O -0.18 3.19 0.36; H -0.08 -3.32 0.07; Si 2.90 1.30 -1.20; O 0.77 2.13 2.58; H -0.62 2.46 -2.46; C -0.41 -3.38 -0.97"}, "cell 2": {"from_its_crystal_eV": 4.22, "charge_correction_in_that_eV": 0.41, "film's_bonds_changed": {"broken": {"C–H": 1}, "made": {"Si–H": 1}}, "neighbours_Å": "H 1.65, C 1.98, O 2.39", "guest's_Bader_charge_e": 0.54, "cell's_moment_μB": 2.0, "guest's_Hirshfeld_moment_μB": 1.92, "highest_filled_level": {"over_the_film's_valence_edge_eV": 4.01, "share_on_the_guest": 0.87}, "atoms_within_3.6_Å_of_the_guest_xyz": "H -1.62 0.26 -0.11; C 1.51 -1.25 -0.27; H -0.20 -0.20 2.19; O -0.58 2.32 -0.04; H 2.34 -0.69 0.21; H -0.84 1.44 2.28; Si -2.18 1.82 -0.26; C -0.41 0.64 2.88; H -2.40 -1.89 0.88; Si 2.01 -1.44 -2.00; Si 1.51 -2.90 0.50; O -2.81 1.27 -1.68; O -2.94 1.64 1.19; H 2.01 2.92 -0.64"}, "cell 3": {"from_its_crystal_eV": 4.14, "charge_correction_in_that_eV": 0.45, "film's_bonds_changed": {"broken": {"C–H": 1}}, "neighbours_Å": "H 1.57, C 1.97", "guest's_Bader_charge_e": 0.38, "cell's_moment_μB": 2.0, "guest's_Hirshfeld_moment_μB": 2.0, "highest_filled_level": {"over_the_film's_valence_edge_eV": 4.29, "share_on_the_guest": 0.84}, "atoms_within_3.6_Å_of_the_guest_xyz": "H -0.02 0.50 1.49; C -0.12 -0.59 -1.87; H -1.03 -0.05 -2.20; H -1.58 2.12 -0.11; H 1.02 -1.40 2.25; H -1.52 -1.50 2.27; Si 1.24 0.01 -2.91; Si -0.49 -2.35 -2.10; O 2.72 -0.05 -2.19"}}}, "0": {"mean_from_its_crystal_eV": {"r²SCAN": 3.06, "r²SCAN+rVV10": 3.05, "PBEsol": 4.07}, "mean_from_the_free_atom_eV": {"r²SCAN": -1.57, "r²SCAN+rVV10": -1.84, "PBEsol": -1.75, "HSE06": -0.95, "DD-PBE0": -0.77}, "r²SCAN_lowest_sites": {"cell 1": {"from_its_crystal_eV": 2.9, "film's_bonds_changed": {"broken": {"C–H": 1}}, "neighbours_Å": "H 1.57, C 2.05, O 2.12, O 2.31", "guest's_Bader_charge_e": 0.98, "cell's_moment_μB": 3.0, "guest's_Hirshfeld_moment_μB": 2.61, "highest_filled_level": {"over_the_film's_valence_edge_eV": 1.95, "share_on_the_guest": 0.31}, "lowest_empty_level": {"over_the_film's_valence_edge_eV": 4.18, "share_on_the_guest": 0.74}, "atoms_within_3.6_Å_of_the_guest_xyz": "H -1.10 -0.91 -0.65; C 1.25 1.15 -1.15; O -0.75 1.37 1.43; O 0.82 -1.65 1.40; H 2.12 0.50 -1.37; H 1.36 -2.16 -1.48; Si 0.24 1.30 2.79; Si 0.44 1.33 -2.76; O 1.77 1.11 2.34; Si -2.39 1.61 1.59; Si 1.99 2.65 -0.39; O -3.01 1.47 0.10; O -0.14 -0.08 -3.35; Si 0.23 -1.64 2.95; H -3.06 -1.22 -0.89; O -0.19 -0.15 3.41; Si 1.88 -2.80 0.79"}, "cell 2": {"from_its_crystal_eV": 3.13, "film's_bonds_changed": {"broken": {"C–H": 1}}, "neighbours_Å": "H 1.56, C 2.02, O 2.21, O 2.24", "guest's_Bader_charge_e": 0.93, "cell's_moment_μB": 3.0, "guest's_Hirshfeld_moment_μB": 2.58, "highest_filled_level": {"over_the_film's_valence_edge_eV": 2.01, "share_on_the_guest": 0.32}, "lowest_empty_level": {"over_the_film's_valence_edge_eV": 4.07, "share_on_the_guest": 0.68}, "atoms_within_3.6_Å_of_the_guest_xyz": "H -0.92 0.11 -1.26; C 1.37 1.48 0.12; O -0.83 -0.64 1.95; O 0.52 -2.13 0.47; H -1.68 2.00 0.06; H 2.21 1.17 0.75; Si 0.28 -1.88 2.09; Si 0.48 2.86 0.98; Si 2.04 1.85 -1.53; C -1.40 2.77 0.79; H 1.61 -0.07 2.90; H -2.40 -0.79 -2.30; O 2.18 0.60 -2.60; Si 0.86 -3.36 -0.59; C 1.79 -1.15 2.83; Si -2.35 -0.54 2.61"}, "cell 3": {"from_its_crystal_eV": 3.14, "film's_bonds_changed": {"broken": {"C–H": 1}}, "neighbours_Å": "H 1.57, C 2.07, O 2.15, O 2.31", "guest's_Bader_charge_e": 0.95, "cell's_moment_μB": 3.0, "guest's_Hirshfeld_moment_μB": 2.6, "highest_filled_level": {"over_the_film's_valence_edge_eV": 1.57, "share_on_the_guest": 0.26}, "lowest_empty_level": {"over_the_film's_valence_edge_eV": 3.8, "share_on_the_guest": 0.77}, "atoms_within_3.6_Å_of_the_guest_xyz": "H -0.30 1.44 0.54; C 1.78 -0.70 -0.80; O -0.48 -0.13 -2.09; O -0.83 -1.17 1.80; H 2.55 0.04 -0.58; Si 1.08 -0.63 -2.49; H -0.15 2.42 -1.55; H 1.62 1.95 1.77; Si 0.53 -1.79 2.56; Si 2.22 -2.30 -0.03; O 1.39 -2.51 1.41; Si -1.60 0.95 -2.63; Si -2.37 -0.83 2.30; O -2.90 0.80 -1.68; O 1.27 -0.54 3.26"}}}, "+1": {"mean_from_its_crystal_eV": {"r²SCAN": 3.0, "r²SCAN+rVV10": 2.91, "PBEsol": 3.92}, "mean_from_the_free_atom_eV": {"r²SCAN": -1.63, "r²SCAN+rVV10": -1.98, "PBEsol": -1.9, "HSE06": -1.24, "DD-PBE0": -1.1}, "r²SCAN_lowest_sites": {"cell 1": {"from_its_crystal_eV": 2.97, "charge_correction_in_that_eV": 0.45, "film's_bonds_changed": "none", "neighbours_Å": "O 1.95, O 1.96, O 2.33", "guest's_Bader_charge_e": 0.78, "cell's_moment_μB": 2.0, "guest's_Hirshfeld_moment_μB": 1.93, "highest_filled_level": {"over_the_film's_valence_edge_eV": 1.23, "share_on_the_guest": 0.87}, "lowest_empty_level": {"over_the_film's_valence_edge_eV": 3.88, "share_on_the_guest": 0.88}, "atoms_within_3.6_Å_of_the_guest_xyz": "O -0.74 -1.76 0.38; O 0.80 1.77 -0.24; O -0.06 1.13 2.04; Si 0.53 2.44 1.27; H 2.01 -2.15 0.24; Si -2.06 -1.79 1.42; Si -0.10 -3.03 -0.58; H -2.33 1.76 -1.30; O -1.70 -0.79 2.64; O -0.37 -2.67 -2.12; O -2.01 -0.76 -2.68; Si 1.94 2.56 -1.23; H -0.98 2.62 -2.00; Si -1.15 0.64 3.19; C 1.67 -3.12 -0.13; O -3.29 -1.23 0.53"}, "cell 2": {"from_its_crystal_eV": 3.18, "charge_correction_in_that_eV": 0.46, "film's_bonds_changed": "none", "neighbours_Å": "O 1.92, O 1.96, O 2.20", "guest's_Bader_charge_e": 0.78, "cell's_moment_μB": 2.0, "guest's_Hirshfeld_moment_μB": 1.93, "highest_filled_level": {"over_the_film's_valence_edge_eV": 1.03, "share_on_the_guest": 0.93}, "lowest_empty_level": {"over_the_film's_valence_edge_eV": 3.52, "share_on_the_guest": 0.86}, "atoms_within_3.6_Å_of_the_guest_xyz": "O -1.26 -1.45 0.13; O 1.59 1.15 0.00; O -0.37 1.66 1.40; H 1.69 -2.09 0.20; Si 1.08 2.35 1.09; Si -0.55 -2.64 1.12; H -2.05 1.89 -1.01; H -0.07 2.01 -2.18; Si -2.93 -1.29 -0.11; C 1.25 -2.89 0.81; Si 2.98 1.31 -0.91; Si -1.54 1.73 2.58; O -1.95 0.22 2.97; O -0.93 -2.19 2.64; O -3.49 -0.11 0.79"}, "cell 3": {"from_its_crystal_eV": 2.85, "charge_correction_in_that_eV": 0.43, "film's_bonds_changed": "none", "neighbours_Å": "H 1.78, O 2.14, O 2.16, O 2.30, O 2.33", "guest's_Bader_charge_e": 0.83, "cell's_moment_μB": 2.0, "guest's_Hirshfeld_moment_μB": 1.89, "highest_filled_level": {"over_the_film's_valence_edge_eV": 1.86, "share_on_the_guest": 0.91}, "atoms_within_3.6_Å_of_the_guest_xyz": "H -1.18 1.13 0.72; O -0.28 0.79 -1.97; O 1.17 -0.55 1.73; O 1.16 -1.71 -1.00; O -1.31 -1.90 -0.35; C -1.33 0.83 1.82; Si -0.17 -0.34 2.68; O 1.67 1.99 -0.87; Si 0.02 -2.80 -0.62; Si 1.22 1.42 -2.34; H -1.26 1.82 2.29; Si 2.70 -1.20 -1.33; Si -1.82 0.88 -2.56; O 3.22 -0.53 0.07; Si 2.81 -0.65 1.62; O -2.77 1.49 -1.39; O -0.90 -1.77 2.84; O -3.42 -0.70 0.55; H -1.85 -1.58 -2.66"}}}, "+2": {"mean_from_its_crystal_eV": {"r²SCAN": 5.1, "r²SCAN+rVV10": 4.92, "PBEsol": 5.99}, "mean_from_the_free_atom_eV": {"r²SCAN": 0.47, "r²SCAN+rVV10": 0.02, "PBEsol": 0.17, "HSE06": 0.42, "DD-PBE0": 0.0}, "r²SCAN_lowest_sites": {"cell 1": {"from_its_crystal_eV": 4.98, "charge_correction_in_that_eV": 1.78, "film's_bonds_changed": "none", "neighbours_Å": "O 1.95, O 2.01, O 2.02, O 2.06", "guest's_Bader_charge_e": 1.39, "cell's_moment_μB": 3.0, "guest's_Hirshfeld_moment_μB": 2.67, "lowest_empty_level": {"over_the_film's_valence_edge_eV": -0.03, "share_on_the_guest": 0.86}, "atoms_within_3.6_Å_of_the_guest_xyz": "O 0.53 1.34 -1.31; O 0.78 -1.85 -0.01; O -0.30 0.76 1.85; O -1.59 -1.25 -0.41; Si -0.63 -2.62 -0.52; H 2.73 0.08 0.74; O 0.42 -0.79 -2.81; Si -2.94 -0.48 0.23; Si -1.30 -0.31 2.68; O -2.87 0.96 -0.42; Si 0.96 0.72 -2.82; O 0.38 2.97 0.68; Si 1.14 2.86 -0.75; Si 2.45 -2.03 -0.42; O -0.52 -1.72 2.67; C 3.21 -0.36 -0.15; Si 0.16 2.38 2.18; O -2.65 -0.37 1.81"}, "cell 2": {"from_its_crystal_eV": 5.46, "charge_correction_in_that_eV": 1.76, "film's_bonds_changed": "none", "neighbours_Å": "O 2.00, O 2.01, O 2.06, O 2.10, O 2.33", "guest's_Bader_charge_e": 1.39, "cell's_moment_μB": 3.0, "guest's_Hirshfeld_moment_μB": 2.66, "lowest_empty_level": {"over_the_film's_valence_edge_eV": -0.27, "share_on_the_guest": 0.89}, "atoms_within_3.6_Å_of_the_guest_xyz": "O 0.64 1.89 0.12; O -1.83 -0.76 -0.34; O 0.82 -0.83 -1.70; O -0.70 -0.61 1.88; O 2.33 0.03 0.07; Si -2.27 -0.64 1.26; Si 2.22 -1.30 -0.90; Si 2.31 1.69 0.01; H -1.87 1.73 -1.53; H 2.08 0.41 2.21; O 1.81 -2.57 0.01; Si -0.44 3.22 -0.15; C -2.01 2.52 -0.79; Si -0.02 -1.06 -3.15; O -2.99 0.79 1.35; Si 0.28 -0.87 3.29; Si -2.59 -1.60 -1.62; O -0.66 -3.43 -0.22; O -1.43 -1.70 -2.74"}, "cell 3": {"from_its_crystal_eV": 4.85, "charge_correction_in_that_eV": 1.71, "film's_bonds_changed": "none", "neighbours_Å": "H 2.00, O 2.01, O 2.05, O 2.10, O 2.35, O 2.38", "guest's_Bader_charge_e": 1.39, "cell's_moment_μB": 3.0, "guest's_Hirshfeld_moment_μB": 2.67, "lowest_empty_level": {"over_the_film's_valence_edge_eV": -0.42, "share_on_the_guest": 0.89}, "atoms_within_3.6_Å_of_the_guest_xyz": "H -1.44 1.05 0.90; O -0.45 0.67 -1.84; O 0.95 -0.48 1.75; O 0.98 -1.68 -0.79; O -1.43 -1.85 -0.18; O 1.36 1.83 -0.65; C -1.53 0.81 1.99; Si 1.06 1.36 -2.23; Si -0.14 -2.84 -0.45; Si -0.34 -0.35 2.84; Si 2.56 -1.27 -1.20; O 3.07 -0.57 0.19; Si 2.63 -0.69 1.74; Si -2.02 0.82 -2.45; H -1.44 1.80 2.44; C 2.29 0.00 -2.53; O -2.89 1.45 -1.24"}}}}, "charges_with_no_value": {"+3": "In r²SCAN a hole lies in the film, or in a new bond between its anions, in most or all of the cells."}, "run_times": ["the guest's starting places, by geometry alone, 3 runs: 18 to 20 s each on 4 vCPUs (AMD EPYC).", "relaxations with a learned potential, and not DFT, 30 runs (129 atoms): 4 to 27 s each on one shared H100.", "relaxations at each charge, in r²SCAN at the searches' cutoff, in our DFT code, 3 runs (129 atoms): 3,350 to 6,430 s each on 16 vCPUs (AMD EPYC, Intel Xeon 6975P-C).", "single points in r²SCAN, then r²SCAN+rVV10, then PBEsol, with the search for lower states, in our DFT code, 15 runs (128 to 129 atoms): 62 to 1,722 s each on 8 vCPUs (AMD EPYC, AMD EPYC 9755, Intel Xeon).", "single points in HSE06, then DD-PBE0, with the search for lower states, in our DFT code, 3 runs (128 atoms): 14 to 16 s each on one H200.", "single points in HSE06, then DD-PBE0, with the search for lower states, in our DFT code, 12 runs (129 atoms): 35 to 70 s each on one H100.", "relaxations of the film with the guest taken out, in r²SCAN at the searches' cutoff, in our DFT code, 3 runs (128 atoms): 263 to 347 s each on 4 vCPUs (AMD EPYC, AMD EPYC 9755).", "relaxations at each charge, in r²SCAN at the searches' cutoff, in our DFT code, 2 runs (129 atoms): 901 to 2,448 s each on 4 vCPUs (AMD EPYC, AMD EPYC 9755).", "the free atom in r²SCAN, in our DFT code (1 atoms): 367 s on 8 vCPUs (AMD EPYC).", "the free atom in r²SCAN+rVV10, in our DFT code (1 atoms): 169 s on 8 vCPUs (AMD EPYC).", "the free atom in PBEsol, in our DFT code (1 atoms): 37 s on 8 vCPUs (AMD EPYC).", "the free atom in HSE06, in our DFT code (1 atoms): 197 s on 8 vCPUs (AMD EPYC).", "the free atom in DD-PBE0, in our DFT code (1 atoms): 201 s on 8 vCPUs (AMD EPYC).", "the guest's own crystal, relaxed in r²SCAN, in our DFT code (2 atoms): 24 s on 8 vCPUs (AMD EPYC).", "the guest's own crystal, relaxed in r²SCAN+rVV10, in our DFT code (2 atoms): 17 s on 8 vCPUs (AMD EPYC).", "the guest's own crystal, relaxed in PBEsol, in our DFT code (2 atoms): 10 s on 8 vCPUs (AMD EPYC)."]}